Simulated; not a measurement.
{"formula": "Sr4AmTi5O15", "space_group": "C2/m", "property": "magnetic ground state among collinear orders", "method": {"name": "r²SCAN+U (U = 1.4 eV on Ti)", "program": "dft", "known_error": "On oxides and halides with a U in our tests, it told rightly whether a magnet has a net moment or is an antiferromagnet in 158 of 184, missed measured ordered moments by 0.3 μB on average, and gave an order to 10 of 11 that really have none."}, "notes": ["The moments are spins alone, and a site's is that within a sphere whose radius is about 0.4 of its atom's shortest bond.", "A label such as Ti1 counts that element's sites, in the structure's order.", "The values with spin–orbit coupling rest on a further run, with no atom moved and the spins started along c. All the others leave it out.", "The polarisation is averaged over about 0.1 eV.", "Nearly all the compounds of Am from which the hull is built are copies of like elements' compounds, so a missing competing phase is likelier than usual.", "A partly filled 5f shell has several states in r²SCAN, and a calculation can end in one that is up to 0.1 eV per atom above the lowest, with another gap and another ranking of the magnetic orders. In our tests against measurement, r²SCAN bound trivalent americium too weakly, by about 0.8 eV for each Am atom, and tetravalent by 0.4. So it can make americium divalent where it really isn't.", "The moments on americium are the spins alone, without the orbital moment. In trivalent americium, the usual kind, the orbital moment cancels the spin, so americium may really have no moment."], "caution": "Some of these results are doubtful; see the notes after them.", "structure": {"cell": {"a": 16.596, "b": 5.53, "c": 6.777, "beta": 105.79}, "sites": [["Sr", "4i", 0.2001, 0, 0.8], ["Sr", "4i", 0.3997, 0, 0.5997], ["Am", "2a", 0, 0, 0], ["Ti", "2c", 0, 0, 0.5], ["Ti", "4i", 0.2, 0, 0.3005], ["Ti", "4i", 0.3998, 0, 0.1], ["O", "2b", 0, 0.5, 0], ["O", "4f", 0.25, 0.25, 0.5], ["O", "4i", 0.0998, 0, 0.4], ["O", "4i", 0.2995, 0, 0.1979], ["O", "8j", 0.0495, 0.249, 0.7019], ["O", "8j", 0.1485, 0.2486, 0.1002]], "relaxed_in": "r²SCAN+U (U = 1.4 eV on Ti)", "starting_structure": "a guess, made by putting other elements into another crystal's structure, with its cell estimated from like compounds, by learned potentials and a fit to DFT's volumes"}, "values": {"magnetic_order": "ferromagnetic", "kind_of_order_is_decided_in_this_method": false, "net_moment_μB_per_formula_unit": 6.96, "magnetisation_T": 0.27, "site_moments_μB": {"Am": 6.21, "Ti1": 0.07, "Ti2": 0.05, "Ti3": 0.07}, "spin_polarisation_at_fermi_level_percent": 71, "with_spin_orbit": {"sizes_of_spin_moments_μB": {"Am": 5.97}, "net_spin_moment_μB_per_formula_unit": 6.71}, "without_it_on_the_same_k_points": {"sizes_of_spin_moments_μB": {"Am": 6.21}, "net_spin_moment_μB_per_formula_unit": 6.88}, "list_of_orders": [{"order": "spins opposed in none of the Am–Am pairs at 5.53 Å, all at 6.78 Å and none at 8.75 Å", "energy_meV_per_magnetic_atom": -0.5}, {"order": "parallel spins", "energy_meV_per_magnetic_atom": 0}, {"order": "spins opposed in none of the Am–Am pairs at 5.53 Å, all at 6.78 Å and all at 8.75 Å", "energy_meV_per_magnetic_atom": 1.2}, {"order": "spins opposed in none of the Am–Am pairs at 5.53 Å, none at 6.78 Å and all at 8.75 Å", "energy_meV_per_magnetic_atom": 1.5}, {"order": "spins opposed in all of the Am–Am pairs at 5.53 Å, all at 6.78 Å and half at 8.75 Å", "energy_meV_per_magnetic_atom": 22}]}, "ground_state": {"method": "r²SCAN+U", "program": "dft", "energy_above_hull_meV_per_atom": 3}, "notes_on_the_results": {"notes": ["By their coarse meshes of k-points, the list's energies can be several meV off.", "The magnetic order is undecided, since the lowest states are too close to rank with confidence. One of them has opposed spins and no net moment, and the values are for another. The pairs that O bridges at over 140° are Am–O–Am at 5.53 Å (180°).", "This is the lowest state found from 15 collinear starts. The list's distances and energies, per Am, are from rougher runs with fewer k-points, on the structure relaxed from parallel spins. With the full k-points, and relaxed only where that promised a gain, the best other state lies 3.0 meV per Am higher. The list leaves out further states, from +13.7 up.", "The minority spin has a gap of 2.68 eV, with the Fermi level within 0.05 eV of its upper edge. r²SCAN puts the filled 5f levels of americium too high and the empty ones too low, which can close a gap, and then makes its magnetic order and spin polarisation unreliable.", "The crystal comes out as a metal with its U, which suits insulators: a U favours moments, and an order of charges or orbitals that would open a gap can be missed.", "Spin–orbit coupling takes the ground state's density of states at the Fermi level from 0.17 to 0.25 per eV per atom."]}}